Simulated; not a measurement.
{"formula": "TiTa5C3", "space_group": "C2/m", "property": "surface energy and work function", "of": {"face": "(1 1 0)", "termination": "Ta, with Ta at 0.34 Å, 2 C at 0.55 Å, Ta at 0.77 Å, Ta at 1.10 Å and Ti at 1.85 Å beneath it as cut"}, "method": {"name": "r²SCAN on a slab", "program": "dft", "known_error": "In our r²SCAN tests, work functions were 0.2 eV too low on average and up to 0.7 (37 faces of 16 crystals), and five elements' mean surface energies within 21% of measurement; compounds' are untested."}, "notes": ["The surface stress is rough: in our test on one face of a metal, it went from 0.8 to 1.9 N/m with the mesh and the thickness.", "The cut breaks 40.3 Ta–Ta (2.95 to 3.70 Å), 13.4 Ta–C (2.14 to 2.20 Å) and 4.5 Ti–Ta (3.05 Å) bonds per nm², for the two new faces together.", "The slab is bare and stoichiometric. A learned potential (PET-OMat) chose its cut and starting positions, from which r²SCAN relaxed it, with its middle held. A reconstruction may have been missed, and no other thickness was tried.", "The values leave out spin–orbit coupling."], "values": {"surface_energy_J_per_m2": 3.21, "work_function_eV": 3.94, "tensile_surface_stress_averaged_over_directions_N_per_m": 1.7, "outer_atoms_move_out_from_slab_middle_A": {"Ta": -0.17}}, "structure": {"cell": {"a": 9.599, "b": 7.268, "c": 7.878, "beta": 114.99}, "sites": [["Ti", "4i", 0.0986, 0, 0.303], ["Ta", "4g", 0, 0.2934, 0], ["Ta", "4i", 0.234, 0, 0.0312], ["Ta", "4i", 0.4313, 0, 0.6361], ["Ta", "8j", 0.1647, 0.2055, 0.6649], ["C", "2a", 0, 0, 0], ["C", "2c", 0, 0, 0.5], ["C", "4i", 0.3308, 0, 0.3342], ["C", "4i", 0.3327, 0, 0.8333]], "relaxed_in": "r²SCAN", "starting_structure": "a calculated one from the Alexandria database", "slab": {"atoms": 36, "thickness_A": 11.2, "surface_cell": {"a": 6.02, "b": 7.88, "gamma": 109.7}}}, "ground_state": {"method": "r²SCAN", "program": "dft", "energy_above_hull_meV_per_atom": 115, "magnetic_order": "none"}, "run_times": {"this_property": ["The learned potential PET-OMat, first guess at the structure, which DFT may not use (18 atoms): 14 s on 4 vCPUs (AMD EPYC).", "The learned potential PET-OMat, screening and relaxations of candidate slabs, 4 runs: from 2.6 min (at most 112 atoms, 1 face) to 12 min (at most 112 atoms, 13 faces) on 16 vCPUs (AMD EPYC), summing to 21 min.", "r²SCAN relaxation in a fixed cell, 3 runs (cell with vacuum): from 47 s (36 atoms, 30 k-points, 7 steps) to 7.9 min (72 atoms, 24 k-points, 7 steps) on 16 vCPUs, summing to 9.6 min.", "r²SCAN relaxation in a fixed cell (36 atoms, 36 k-points, cell with vacuum, 7 steps): 5 s on one H100 GPU.", "r²SCAN single point, 4 runs: from 67 s (18 atoms, 810 k-points) to 5.8 min (36 atoms, 81 k-points, cell with vacuum) on 4 vCPUs (Intel Xeon), summing to 16 min.", "r²SCAN single point, 4 runs: from 88 s (36 atoms, 63 k-points, cell with vacuum) to 5.0 min (72 atoms, 45 k-points, cell with vacuum) on 16 vCPUs (Intel Xeon), summing to 13 min.", "Together these used 13 vCPU-hours and 5 s of an H100.", "These runs were for 4 cuts of its faces together."]}}